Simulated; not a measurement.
{"material": "amorphous Si₇₅Ti₂₅ oxide", "family": "silicate glasses and oxynitrides", "design": {"base": "Si", "second": "Ti", "second_percent": 25, "third": null, "third_percent": 0, "fourth": null, "fourth_percent": 0, "nitrogen": 0}, "nominal_atomic_percent": {"O": 66.67, "Si": 25.0, "Ti": 8.33}, "method": "One cell of this glass, which learned potentials quenched from the melt and DFT then relaxed. One cell's values scatter about the glass's. Springs kept the hot anions from pairing. So fast a quench leaves more disorder than a real glass has, and the composition may really crystallise or unmix. VASP then calculated the cells in r²SCAN+rVV10 at one k-point, without spin. A cell counts as relaxed if no force is over 0.15 eV/Å. A learned potential proposes how the ions follow a strain or a field, and directions in which it slides are pinned. That can leave one cell's modulus a fifth too high. The moduli are Voigt's averages, an upper bound. Neighbours are counted within 1.32 times the cation's usual distance to its three nearest anions, and their means are over the cations. The mean bond length averages each kind of bond's median. The formation energy is from the elements' crystals and molecules, whose runs had their own cutoff and k-meshes, with no correction. The electrons' responses are plain r²SCAN's. The spectrum is of independent electrons on a finer mesh, with the empty bands raised by HSE06's shift. Tauc's line is fitted where α is 30,000 to 200,000 per cm, and no gap is given where it ends well below the cells' lowest transitions. The index is at 633 nm, from ε∞ in a finite field, with that spectrum's dispersion.", "check_against_measurements": {"summary": "Against measurements on dense films and bulk glasses of oxides and oxynitrides, this method's mean error, and its root-mean-square error in a change, were: density 1% low and 5% (45 cases); Young's modulus 18% low and 21% (29 cases); index 1% high and 3% (34 cases); dielectric constant κ 3% low and 37% (76 cases); Tauc gap 13% low and 23% (31 cases, and 1 with no value). Over amorphous materials of all sorts, they were 1% high and 2% for 50 bond lengths, and 1% high and 13% for 53 coordination numbers. No formation energy or thermal conductivity was compared.", "properties": {"density": {"bar": "met", "least_change_taken_as_resolved": "12%"}, "Young's modulus": {"bar": "missed, with an error in a change of 21% (23% among films), against a bar of 11% and 64% for predicting no change", "least_change_taken_as_resolved": "26%"}, "refractive index": {"bar": "missed, with an error in a change of 4.1% among films, against a bar of 3.5% and 19% for predicting no change", "least_change_taken_as_resolved": "7%"}, "dielectric constant κ": {"bar": "missed, with an error in a change of 37% (45% among films), against a bar of 15% and 90% for predicting no change", "least_change_taken_as_resolved": "45%"}, "Tauc gap": {"bar": "missed, with an error in a change of 23%, against a bar of 9% and 39% for predicting no change", "least_change_taken_as_resolved": "26%"}, "mean bond length": {"bar": "missed, with an error in a change of 2.7% among films, against a bar of 2% and 22% for predicting no change", "least_change_taken_as_resolved": "4%"}, "mean coordination number": {"bar": "missed, with an error in a change of 13% (15% among films), against a bar of 10% and 69% for predicting no change", "least_change_taken_as_resolved": "17%"}}}, "atoms_in_the_cell": {"O": 66, "Si": 25, "Ti": 8}, "density_g_per_cm3": 2.449, "youngs_modulus_gpa": 60.45, "mean_coordination": 4.121, "mean_bond_length_angstrom": 1.674, "formation_energy_ev_per_atom": -3.024, "static_dielectric_constant": 5.148, "refractive_index": 1.612, "tauc_gap_ev": 5.199, "bulk_modulus_gpa": 51.252, "shear_modulus_gpa": 23.189, "electronic_dielectric_constant": 2.542, "hse06_gap_between_levels_at_gamma_ev": 5.341, "failures": [], "structure_from_the_learned_potential": {"cubic_cell_side_angstrom": 11.316, "positions_angstrom": {"O": [[3.96, 9.219, 10.088], [6.818, 6.675, 7.251], [10.991, 6.015, 2.335], [8.588, 6.482, 1.386], [6.796, 4.094, 0.299], [5.184, 5.717, 10.096], [4.02, 5.521, 2.9], [4.331, 8.077, 3.237], [11.001, 6.948, 9.378], [8.806, 8.383, 9.215], [2.19, 3.964, 6.138], [6.743, 4.171, 8.923], [9.931, 4.326, 0.598], [9.008, 6.182, 5.116], [7.298, 1.603, 4.325], [0.069, 3.02, 7.355], [8.82, 9.295, 0.51], [3.826, 7.147, 0.795], [4.774, 8.424, 5.842], [4.677, 0.339, 10.118], [4.316, 3.548, 4.698], [1.318, 5.116, 8.337], [8.998, 2.75, 8.454], [3.518, 3.056, 2.221], [10.129, 7.526, 6.974], [6.437, 8.477, 1.453], [0.52, 0.127, 9.876], [1.818, 1.035, 3.303], [0.887, 5.164, 10.937], [9.998, 0.207, 2.504], [8.409, 8.56, 3.573], [3.937, 2.144, 6.942], [6.86, 1.68, 9.612], [8.103, 2.278, 1.837], [6.901, 2.27, 6.98], [11.061, 8.699, 2.43], [5.819, 1.699, 0.784], [11.231, 5.268, 6.121], [4.764, 3.064, 10.231], [8.663, 10.751, 4.46], [0.792, 3.316, 1.568], [2.285, 7.026, 9.796], [1.865, 0.733, 6.292], [0.276, 10.35, 4.569], [7.433, 4.08, 5.255], [6.886, 6.166, 3.634], [0.212, 2.694, 10.395], [4.71, 7.377, 8.385], [2.179, 1.809, 8.819], [6.071, 9.82, 4.101], [7.264, 10.972, 1.945], [10.448, 0.641, 7.643], [5.771, 9.873, 8.245], [3.452, 10.965, 8.007], [3.384, 10.21, 4.476], [7.468, 9.044, 6.158], [8.925, 4.549, 3.094], [0.024, 7.35, 4.596], [6.932, 10.011, 10.627], [4.553, 4.72, 7.042], [9.273, 10.907, 9.691], [5.957, 3.644, 2.684], [2.189, 1.355, 0.185], [9.292, 2.276, 5.896], [1.949, 7.182, 2.719], [11.052, 9.459, 8.409]], "Si": [[4.603, 9.15, 4.404], [8.498, 9.615, 10.235], [3.519, 6.976, 2.376], [0.373, 7.321, 2.995], [10.437, 6.592, 5.7], [7.579, 9.559, 4.658], [7.388, 2.682, 8.467], [10.676, 10.957, 8.881], [7.265, 9.758, 0.911], [1.02, 6.06, 9.607], [5.498, 1.617, 10.521], [7.703, 2.51, 5.568], [4.445, 3.99, 3.156], [10.245, 8.056, 8.477], [2.854, 1.075, 7.531], [0.118, 3.864, 0.2], [0.888, 4.347, 6.993], [10.04, 2.169, 7.328], [9.626, 5.311, 1.842], [1.31, 1.505, 10.149], [8.038, 5.203, 4.295], [4.507, 10.394, 9.109], [3.766, 3.589, 6.211], [5.835, 4.28, 10.345], [6.691, 2.919, 1.447]], "Ti": [[6.013, 8.416, 7.151], [3.942, 7.429, 10.279], [10.235, 10.015, 3.441], [5.564, 5.791, 8.075], [2.076, 2.089, 1.857], [8.282, 0.809, 2.924], [7.493, 7.395, 2.454], [1.869, 11.204, 4.686]]}}, "structure_relaxed_by_dft": {"cubic_cell_side_angstrom": 11.323, "positions_angstrom": {"O": [[3.958, 9.221, 10.103], [6.831, 6.684, 7.264], [10.95, 6.058, 2.297], [8.513, 6.455, 1.394], [6.827, 4.079, 0.312], [5.221, 5.742, 10.141], [4.015, 5.513, 2.901], [4.313, 8.063, 3.264], [11.022, 6.995, 9.389], [8.808, 8.415, 9.193], [2.223, 3.967, 6.181], [6.746, 4.172, 8.936], [9.917, 4.32, 0.604], [8.999, 6.11, 5.194], [7.298, 1.518, 4.343], [0.032, 3.079, 7.299], [8.825, 9.279, 0.493], [3.794, 7.155, 0.816], [4.774, 8.436, 5.862], [4.672, 0.347, 10.124], [4.316, 3.543, 4.702], [1.281, 5.118, 8.359], [8.999, 2.76, 8.443], [3.524, 3.055, 2.213], [10.144, 7.541, 6.975], [6.408, 8.49, 1.424], [0.541, 0.146, 9.88], [1.8, 1.04, 3.289], [0.858, 5.192, 10.956], [10.053, 0.224, 2.54], [8.37, 8.464, 3.562], [3.974, 2.145, 6.961], [6.863, 1.685, 9.624], [8.124, 2.266, 1.868], [6.896, 2.24, 6.992], [11.106, 8.751, 2.374], [5.84, 1.683, 0.793], [0.027, 5.356, 6.06], [4.774, 3.079, 10.265], [8.712, 10.671, 4.437], [0.79, 3.33, 1.57], [2.311, 7.008, 9.791], [1.879, 0.777, 6.284], [0.343, 10.339, 4.593], [7.414, 4.022, 5.239], [6.862, 6.129, 3.678], [0.204, 2.717, 10.393], [4.729, 7.386, 8.416], [2.171, 1.852, 8.806], [6.092, 9.788, 4.091], [7.304, 10.959, 1.946], [10.484, 0.669, 7.651], [5.756, 9.89, 8.247], [3.425, 10.983, 8.029], [3.423, 10.25, 4.472], [7.481, 9.026, 6.162], [8.935, 4.549, 3.112], [11.221, 7.434, 4.544], [6.946, 10.05, 10.62], [4.594, 4.725, 7.045], [9.301, 10.932, 9.704], [5.963, 3.632, 2.693], [2.202, 1.391, 0.171], [9.283, 2.241, 5.885], [1.923, 7.158, 2.762], [11.065, 9.488, 8.399]], "Si": [[4.613, 9.153, 4.412], [8.51, 9.639, 10.23], [3.492, 6.968, 2.398], [0.339, 7.349, 2.964], [10.431, 6.614, 5.694], [7.6, 9.5, 4.644], [7.387, 2.681, 8.472], [10.701, 10.985, 8.887], [7.271, 9.752, 0.895], [1.011, 6.076, 9.62], [5.502, 1.618, 10.537], [7.688, 2.459, 5.57], [4.45, 3.984, 3.16], [10.256, 8.084, 8.473], [2.863, 1.097, 7.538], [0.103, 3.878, 0.203], [0.9, 4.384, 6.982], [10.044, 2.183, 7.314], [9.593, 5.315, 1.839], [1.312, 1.538, 10.145], [8.03, 5.175, 4.322], [4.492, 10.404, 9.122], [3.795, 3.59, 6.227], [5.857, 4.29, 10.372], [6.708, 2.901, 1.463]], "Ti": [[6.02, 8.43, 7.162], [3.947, 7.429, 10.307], [10.323, 10.031, 3.448], [5.579, 5.807, 8.097], [2.075, 2.102, 1.848], [8.314, 0.785, 2.929], [7.4, 7.356, 2.455], [1.906, 11.241, 4.688]]}}, "run_times": ["melt and quench on the learned potential PET-MAD-S 1.6 (with VASP's single points, to correct its pressure), 6 runs (99 to 102 atoms): 5,282 to 10,999 s each on 4 vCPUs (AMD EPYC).", "r²SCAN+rVV10 relaxation in VASP, 6 runs (99 to 102 atoms): 369 to 978 s each on 16 vCPUs (AMD EPYC, Intel Xeon).", "r²SCAN response to a field in VASP, 4 runs (99 to 102 atoms): 988 to 2,212 s each on 16 vCPUs (AMD EPYC, Intel Xeon).", "r²SCAN response to a field in VASP (again, by damped steps, as the Born charges had missed their sum rule), 4 runs (99 to 102 atoms): 2,126 to 3,408 s each on 16 vCPUs (AMD EPYC, Intel Xeon).", "r²SCAN+rVV10 force constants in VASP, 4 runs (99 to 102 atoms): 567 to 910 s each on 16 vCPUs (AMD EPYC, Intel Xeon).", "r²SCAN+rVV10 elastic constants in VASP, 6 runs (99 to 102 atoms): 1,046 to 1,763 s each on 16 vCPUs (AMD EPYC).", "HSE06 levels in VASP, 4 runs (99 to 102 atoms): 152 to 212 s each on 16 vCPUs (AMD EPYC, Intel Xeon).", "r²SCAN optical spectrum in VASP, 4 runs (99 to 102 atoms): 659 to 1,747 s each on 16 vCPUs (AMD EPYC)."]}